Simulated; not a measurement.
{"formula": "LiAg2RhBr6", "space_group": "R3", "property": "electric field gradients and quadrupole couplings", "method": {"name": "r²SCAN+rVV10", "program": "dft", "known_error": "In our tests on 74 crystals, 83 quadrupole couplings of various elements lay typically 10% from the measured ones, and within 25% four times in five, though small ones can be far off."}, "notes": ["The gradients are for atoms at rest. Vzz is the tensor's principal value of largest size. A coupling is the size of eQVzz/h, for the isotope's tabulated quadrupole moment Q (Stone, IAEA, INDC(NDS)-0833, 2021). A site's number counts its element's sites in the structure's order.", "The remaining notes are on the crystal's structure and ground state.", "r²SCAN+rVV10 puts Cu's and Ag's filled d levels too high, so such a compound's gap is typically 1 to 2 eV too narrow, and can close."], "structure": {"cell": {"a": 6.75, "c": 19.089}, "sites": [["Li", "3a", 0, 0, 0], ["Ag", "3a", 0, 0, 0.1575], ["Ag", "3a", 0, 0, 0.6634], ["Rh", "3a", 0, 0, 0.3417], ["Br", "9b", 0.0273, 0.3687, 0.0842], ["Br", "9b", 0.044, 0.6885, 0.9304]], "relaxed_in": "r²SCAN+rVV10", "starting_structure": "a calculated one from the Alexandria database"}, "values": {"sites": {"Li": {"Vzz_1e21_V_per_m2": 0.033, "asymmetry": 0.0, "isotope": "7Li", "quadrupole_coupling_size_MHz": 0.032, "highest_NQR_line_MHz": 0.016}, "Ag1": {"Vzz_1e21_V_per_m2": -0.43, "asymmetry": 0.0}, "Ag2": {"Vzz_1e21_V_per_m2": 1.47, "asymmetry": 0.0}, "Rh": {"Vzz_1e21_V_per_m2": 1.04, "asymmetry": 0.0}, "Br1": {"Vzz_1e21_V_per_m2": 36.1, "asymmetry": 0.35, "Vzz_axis": "towards a neighbouring Rh", "isotope": "79Br", "quadrupole_coupling_size_MHz": 269, "highest_NQR_line_MHz": 137}, "Br2": {"Vzz_1e21_V_per_m2": 29.0, "asymmetry": 0.4, "Vzz_axis": "towards a neighbouring Rh", "isotope": "79Br", "quadrupole_coupling_size_MHz": 217, "highest_NQR_line_MHz": 111}}}, "ground_state": {"method": "r²SCAN+rVV10", "program": "dft", "energy_above_hull_meV_per_atom": 39, "magnetic_order": "none"}, "notes_on_the_results": {"notes": ["By Löwdin's projections, Br1's p orbital along the axis of Vzz holds 1.59 electrons, and the two across it 1.91 each on average; Br2's p orbital along the axis of Vzz holds 1.62 electrons, and the two across it 1.90 each on average. These counts move charge from anions to cations, so they compare only between sites with like neighbours, and to about 0.03 electron. In our tests such counts followed large changes of a gradient, but not always those of about 10%."]}, "run_times": {"this_property": ["r²SCAN+rVV10 single point with electric field gradients (10 atoms, 196 k-points): 67 s on 4 vCPUs (Intel Xeon).", "r²SCAN+rVV10 single point (10 atoms, 196 k-points): 96 s on 4 vCPUs (Intel Xeon).", "Together these used 11 vCPU-minutes."]}}